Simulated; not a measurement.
{"formula": "VWO4", "space_group": "P-1", "property": "orbital make-up of the electronic states", "method": {"name": "r²SCAN+U (U = 1 eV on V and 3 eV on W), with Löwdin's projections of the states", "program": "our DFT code", "known_error": "In our tests on eleven compounds of Cr to Ni, VASP's U, which acts on other orbitals than our DFT code's, gave the d states 1 to 9 points more of the valence edge, in one made the lowest empty state another band's, and moved the d states' centre up by up to 0.4 eV and the anion's p down by up to 0.6 in the five where those were compared, while another choice of orbitals often changes a share by 10 to 60% of itself."}, "notes": ["Our DFT code projects the states on free atoms' orbitals, made orthogonal by Löwdin's method, and our own script averages over energy, so counts and shares are approximate.", "A shell's centre is the mean energy of the middle 80% of its filled states, over all its element's atoms, and its marks are the means around their 10% and 90% points. Its count includes its share of the bonds, so a formally empty shell has one too.", "What a shell has below the lowest energy that is counted, as in the 2s bands of N, O and F, is left out, so its count can be short.", "Energies are from the valence-band top, and states are counted down to −12 eV. A shell may have gaps between its marks, so its centre is a mean and needn't be a level. Weight in a distant band can pull a mark far out, and the centre too.", "The U lowers the filled states of the shell that it acts on and raises the empty ones, so these figures depend on its size.", "The shares of the highest filled and the lowest empty state are means over any states that are degenerate with them. Those within 0.3 eV can differ, since a flatter band nearby can outweigh that state.", "The rest of the states lies in shells that aren't named, such as most elements' outer s, or in no orbital, as between the atoms. Most metals' empty p shells aren't projected on, so their neighbours' counts and shares take in part of that weight.", "These states are calculated without spin–orbit coupling, which would split W 5d.", "The remaining notes are on the crystal's structure and ground state.", "The gap in r²SCAN+U may be too narrow, but a U on Mo or W can also open a gap in a crystal that is really a metal.", "The magnetic orders were compared without spin–orbit coupling, which is strong on W, and can change which is lowest.", "r²SCAN+U can choose the wrong magnetic order, or give one to a crystal that really has none."], "caution": "The crystal's structure or ground state is in some doubt; see the notes after the results.", "values": {"filled_shells": {"V 3d": {"electrons_per_atom": 3.1, "centre_eV": -2.36, "lower_mark_eV": -6.5, "upper_mark_eV": -0.3}, "W 5d": {"electrons_per_atom": 3.2, "centre_eV": -5.13, "lower_mark_eV": -7.4, "upper_mark_eV": -0.4}, "O 2p": {"electrons_per_atom": 4.9, "centre_eV": -4.7, "lower_mark_eV": -7.0, "upper_mark_eV": -2.6}}, "shares_within_0.3_eV_of_the_valence_band_top_percent": {"V 3d": 37, "W 5d": 32, "O 2p": 29, "the rest": 2}, "shares_within_0.3_eV_of_the_conduction_band_bottom_percent": {"V 3d": 61, "W 5d": 25, "O 2p": 12, "the rest": 2}, "shares_of_the_highest_filled_state_percent": {"V 3d": 44, "O 2p": 31, "W 5d": 23, "the rest": 3}, "shares_of_the_lowest_empty_state_percent": {"V 3d": 60, "W 5d": 28, "O 2p": 10, "the rest": 2}}, "structure": {"cell": {"a": 4.61, "b": 5.147, "c": 5.496, "alpha": 88.43, "beta": 90.14, "gamma": 89.74}, "sites": [["V", "2i", -0.0075, 0.2546, 0.1525], ["W", "2i", 0.4984, 0.7566, 0.3334], ["O", "2i", 0.2255, 0.5899, 0.1257], ["O", "2i", 0.2298, 0.0967, 0.8717], ["O", "2i", 0.2743, 0.0787, 0.3769], ["O", "2i", 0.2853, 0.5924, 0.621]], "relaxed_in": "r²SCAN+U (U = 1 eV on V and 3 eV on W)", "starting_structure": "a calculated one from the Open Quantum Materials Database"}, "ground_state": {"method": "r²SCAN+U", "program": "our DFT code", "energy_above_hull_meV_per_atom": 35, "magnetic_order": "antiferromagnetic"}, "notes_on_the_results": {"notes": ["The remaining notes are on the crystal's structure and ground state.", "The crystal lies 35 meV per atom above another structure of this formula, one built by analogy with a form of CrWO₄, in space group Cmmm.", "The electrons with a U may settle in several states, and this is the lowest that a search found in this cell.", "A U works against bonds between atoms of Mo or W, and favours moments in their place: in our tests with r²SCAN, it removed the pairs of MoO₂'s measured structure, and took the real La₂Mo₂O₇ from 9 to 67 meV per atom above the hull. Here such atoms have moments and lie near enough to bond, so those moments, the structure and any gap may be false, and the crystal may seem more stable than it is."]}, "run_times": {"this_property": ["Our DFT code, r²SCAN+U single point with density of states (24 atoms, 90 k-points, 720-point k-mesh for the density of states, spin-polarised): 7.9 min on 16 vCPUs (AMD EPYC)."]}}